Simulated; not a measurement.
{"formula": "CrSnO4", "space_group": "P2_1/c", "property": "lattice thermal conductivity", "of": {"temperature_K": 600}, "method": {"name": "the phonons' Boltzmann equation with three-phonon, four-phonon and isotope scattering but none by spins, and wave-like tunnelling between branches, on forces from r²SCAN+U", "program": "The DFT code, phono3py 4.13 and FourPhonon 1.3, with our own scripts for the force constants", "known_error": "In our test of r²SCAN near 300 K on 44 crystals that are bonded in three dimensions, it lay typically 13% above single crystals' measured values and 50% above polycrystals', and one in ten was off by a factor of 2. None of those was a metal or a magnet, or held hydrogen."}, "notes": ["The crystal is taken as perfectly ordered, and any mixing of its elements on one kind of site, as in a solid solution, would usually lower the conductivity, and greatly if their masses differ widely.", "The conductivity is a mean over directions, for the perfect lattice as it is at 0 K, whether or not that survives to this temperature.", "The forces are those of the ferromagnetic state that was calculated, at 0 K. Heat that the spins carry is left out, and so is their scattering of phonons. That scattering would lower the lattice's part, above all where the spins are disordered. In our test at 300 K, MnF₂, MnO and MnTe, and NiO and Fe₂O₃ with a U, came out at 0.7 to 1.4 times their measured conductivities, but Cr₂O₃ at 3.4 times.", "The strongest bonds set the cubic forces' share, which says little of a loosely held atom.", "The carriers' medians are weighted by the heat that each mode carries, and that of the free path needn't be the product of the other two. These medians follow whichever modes still carry the heat, so more scattering can raise them.", "Branches are counted from the lowest at each wavevector.", "The phonons' mesh has 729 wavevectors, and a listed mode's share of the heat is that of all its equivalent wavevectors together. The modes nearest Γ also stand for the longer waves that the mesh misses, so their shares, and those of the lowest frequencies, depend on the mesh.", "Tunnelling between branches is in the conductivity, and is left out of the shares of the heat and of the medians.", "The heat capacity and the diffusivity too are the vibrations' alone.", "Wavevectors q are in the reciprocal axes of the conventional cell.", "The values leave out spin–orbit coupling.", "The remaining notes are on the crystal's structure and ground state.", "r²SCAN+U can choose the wrong magnetic order, or give one to a crystal that really has none."], "caution": "Some of these results are doubtful; see the notes after them.", "structure": {"cell": {"a": 5.484, "b": 4.6, "c": 5.497, "beta": 111.43}, "sites": [["Cr", "2a", 0, 0, 0], ["Sn", "2d", 0.5, 0, 0.5], ["O", "4e", 0.1345, 0.2089, 0.3377], ["O", "4e", 0.339, 0.6743, 0.6371]], "relaxed_in": "r²SCAN+U (U = 1 eV on Cr)", "starting_structure": "a calculated one from the Alexandria database"}, "values": {"conductivity_W_per_m_K": 7.2, "conductivity_by_axis_W_per_m_K": {"a": 6.9, "b": 6.6, "c": 7.7}, "principal_conductivities_W_per_m_K": [6.6, 6.8, 8.4], "isotopically_pure_conductivity_W_per_m_K": 7.3, "conductivity_in_100_nm_grains_W_per_m_K": 5.4, "conductivity_by_axis_within_one_100_nm_grain_W_per_m_K": {"a": 5.1, "b": 5.0, "c": 5.8}, "frequency_below_which_heat_is_carried_in_100_nm_grains_cm-1": {"50%": 102, "90%": 313}, "percent_of_heat_by_the_lowest_three_branches_in_100_nm_grains": 64, "lattice_thermal_diffusivity_mm2_per_s": 2.1, "isochoric_heat_capacity_MJ_per_m3_K": 3.53, "heat_carriers": {"median_free_path_nm": 23, "median_speed_km_per_s": 3.8, "median_lifetime_ps": 5.3, "percent_of_heat_capacity_that_carries_half_the_heat": 0.85}, "frequency_below_which_heat_is_carried_cm-1": {"50%": 87, "90%": 260}, "percent_of_heat_by_frequency_cm-1": {"0 to 50": 17, "50 to 100": 43, "100 to 150": 15, "150 to 200": 9, "200 to 250": 6, "250 to 300": 3, "300 to 350": 2, "350 to 400": 2, "over 400": 4}, "percent_of_heat_by_branch": {"1": 32, "2": 21, "3": 20, "4": 3, "5": 3, "6": 3, "7 to 36": 18}, "modes_that_carry_the_most_heat": [{"branch": 3, "at": "q = (1/9, 0, 0)", "equivalent_wavevectors": 2, "frequency_cm-1": 58, "speed_km_per_s": 7.9, "lifetime_ps": 20, "percent_of_heat": 2.7}, {"branch": 3, "at": "q = (0, 0, 1/9)", "equivalent_wavevectors": 2, "frequency_cm-1": 58, "speed_km_per_s": 8.1, "lifetime_ps": 19, "percent_of_heat": 2.7}, {"branch": 1, "at": "q = (1/9, 0, 0)", "equivalent_wavevectors": 2, "frequency_cm-1": 29, "speed_km_per_s": 3.9, "lifetime_ps": 63, "percent_of_heat": 2.0}, {"branch": 1, "at": "q = (0, 1/9, 1/9)", "equivalent_wavevectors": 4, "frequency_cm-1": 39, "speed_km_per_s": 4.0, "lifetime_ps": 28, "percent_of_heat": 1.9}, {"branch": 1, "at": "q = (0, 0, 1/9)", "equivalent_wavevectors": 2, "frequency_cm-1": 29, "speed_km_per_s": 3.9, "lifetime_ps": 54, "percent_of_heat": 1.8}, {"branch": 3, "at": "q = (0, 1/9, 0)", "equivalent_wavevectors": 2, "frequency_cm-1": 56, "speed_km_per_s": 6.7, "lifetime_ps": 14, "percent_of_heat": 1.8}, {"branch": 1, "at": "q = (1/9, 0, −1/9)", "equivalent_wavevectors": 2, "frequency_cm-1": 33, "speed_km_per_s": 4.0, "lifetime_ps": 46, "percent_of_heat": 1.7}, {"branch": 3, "at": "q = (0, 1/9, 1/9)", "equivalent_wavevectors": 4, "frequency_cm-1": 85, "speed_km_per_s": 7.5, "lifetime_ps": 7.0, "percent_of_heat": 1.7}], "heat_capacity_weighted_anharmonic_linewidth_percent_of_frequency": 2.9, "cubic_forces_at_classical_thermal_displacements_percent_of_harmonic": 19, "four_phonon_percent_of_heat_carrying_phonons_scattering": 6, "tunnelling_percent_of_conductivity": 8}, "ground_state": {"method": "r²SCAN+U", "program": "dft", "energy_above_hull_meV_per_atom": 69, "magnetic_order": "ferromagnetic"}, "notes_on_the_results": {"notes": ["The force constants were fitted to the forces in 118 randomly displaced supercells, without the long-range forces of Born charges, which couldn't be calculated.", "The direction of the lowest principal value lies along b.", "The conductivity would be 6% higher without four-phonon scattering, and 1% higher in the relaxation-time approximation.", "Our own correction for the longest sound waves, which phono3py's mesh samples poorly, gives 12% of the conductivity.", "The grains' walls are taken to scatter every phonon. The conductivity in grains includes 0.55 W/(m K) of tunnelling, which was calculated again with the walls' scattering added to the modes' widths. The values by axis within one grain include tunnelling.", "Tunnelling isn't calculated again for the mean values without four-phonon scattering and with one isotope of each element, but is held at 0.55 W/(m K).", "By the fitted force constants, the lowest optical mode at Γ is 133 cm⁻¹, moving the atoms mostly along a, with 84% of its kinetic energy on Sn and 11% on Cr; and the lowest mode of the waves that double the cell, at q = (1/2, 1/2, 1/2), is 75 cm⁻¹, with 73% of its kinetic energy on Sn and 18% on Cr. A mode can be low because its atoms are heavy, so these shares needn't show which atom is held most loosely.", "A separate calculation of its harmonic spectrum, by frozen waves, found no imaginary mode at its own wavevectors.", "The remaining notes are on the crystal's structure and ground state.", "In our tests on oxides of tetravalent or pentavalent Cr, so narrow a gap in r²SCAN with a U was typically a quarter of HSE06's. So it may be several times too narrow, though the only one that we could set against measurement was too wide."]}, "run_times": {"this_property": ["Drawing of randomly displaced supercells: 2 s on 4 vCPUs (AMD EPYC).", "r²SCAN+U single point, 122 runs (spin-polarised): from 43 s (36 atoms, 48 k-points) to 7.2 min (60 atoms, 96 k-points) on 16 vCPUs, summing to 4.1 h.", "PBEsol+U single point, 10 runs (12 atoms, spin-polarised): from 7 s (36 k-points, light settings) to 43 s (288 k-points) on 4 vCPUs (Intel Xeon), summing to 2.7 min.", "PBEsol+U search for the lowest filling of the orbitals, 2 runs (12 atoms, 24 k-points, spin-polarised, light settings): 7 to 46 s each on 4 vCPUs (Intel Xeon).", "PBEsol+U relaxation (12 atoms, 150 k-points, spin-polarised, 6 steps): 22 s on 16 vCPUs (Intel Xeon).", "PBEsol+U single point with band energies, 3 runs (12 atoms, 280 k-points, spin-polarised): from 9 s (bands at 22 k-points) to 21 s (bands at 30 k-points) on 16 vCPUs (Intel Xeon), summing to 49 s.", "phono3py and FourPhonon, phonon Boltzmann transport with three-phonon scattering and randomly sampled four-phonon processes, after a fit of force constants to given forces (12 atoms, 729 three-phonon q-points): 4.8 min on 16 vCPUs (AMD EPYC).", "Together these used 68 vCPU-hours."]}}